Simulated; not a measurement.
{"formula": "MgMn5Se6", "space_group": "C2/m", "property": "refractive index and optical absorption", "method": {"name": "r²SCAN by independent particles, moved to HSE06's gap, without excitons, local fields, phonons or spin–orbit coupling", "program": "dft", "known_error": "We have no test on magnets, and in our tests on 54 other crystals with direct gaps over 1.2 eV, it missed the refractive index measured below the gap by 3% on average."}, "notes": ["In a magnet one shift for all transitions is crude, and those within an ion's own shell, which colour many such crystals, are missing. Its magnetic order, with its orbitals, has less symmetry than the given structure, and so adds to any difference between polarisations. Domains, or warmth, would average that part out.", "The onsets share the error of HSE06's gap. In our tests on eight chalcogenides of divalent manganese, HSE06 missed the measured gap by 0.3 eV on average, and was about 1 eV too narrow in the one oxide.", "The remaining notes are on the crystal's structure and ground state.", "r²SCAN can choose the wrong magnetic order, or give one to a crystal that really has none."], "caution": "The crystal's structure or ground state is in some doubt; see the notes after the results.", "structure": {"cell": {"a": 6.657, "b": 11.522, "c": 6.656, "beta": 109.42}, "sites": [["Mg", "2a", 0, 0, 0], ["Mn", "2d", 0, 0.5, 0.5], ["Mn", "4g", 0, 0.3337, 0], ["Mn", "4h", 0, 0.1671, 0.5], ["Se", "4i", 0.2509, 0, 0.7484], ["Se", "8j", 0.2496, 0.3327, 0.7501]], "relaxed_in": "r²SCAN", "starting_structure": "a calculated one from the Alexandria database"}, "values": {"refractive_index_at_long_wavelengths": 2.77, "electronic_permittivity": 7.68, "refractive_index_at_589_nm": 3.01, "refractive_index_at_589_nm_by_polarisation": {"at 34° from b": 2.96, "at 46° from a": 3.03, "at 39° from c": 3.04}, "birefringence_at_long_wavelengths": 0.034, "birefringence_at_589_nm": 0.077, "abbe_number": null, "onset_of_direct_absorption_at_1_per_μm_eV": 2.79, "onset_above_band_gap_eV": 0.56, "onset_of_direct_absorption_at_10_per_μm_eV": 3.14, "direct_absorption_at_589_nm_per_μm": 0, "efficiency_of_an_ideal_solar_cell_0.5_μm_thick_by_direct_absorption_percent": 6.4}, "ground_state": {"method": "r²SCAN", "program": "dft", "energy_above_hull_meV_per_atom": 39, "magnetic_order": "antiferromagnetic"}, "notes_on_the_results": {"notes": ["Every transition is moved up by 0.77 eV, which makes the least direct gap 2.51 eV, as in HSE06. The band gap in HSE06 is 2.22 eV, and without phonons nothing is absorbed between the two.", "The transition across r²SCAN's least direct gap is forbidden or nearly so: its Kane energy 2|p|²/m is under 0.01 eV. The first transition at that point whose mean Kane energy is 1 eV or more lies 0.51 eV higher.", "Some polarisation reaches 1 per μm at 2.74 eV, and at 3.11 eV all of them do, a spread of 0.37 eV. The first polarisation lies at 37° from a and the last at 34° from b, 88° apart.", "Up to 10 eV, the mean ε₂, smoothed by 0.1 eV, has a peak of 12 at 4.9 eV.", "The mean index rises by 0.2426 from 656 to 486 nm, for an Abbe number of 8.3, which doesn't count, since the crystal absorbs at or near those wavelengths.", "Sunlight (AM1.5G) offers 10.2 mA/cm² above the band gap of 2.22 eV, of which a film 500 nm thick on a mirror, with no reflection at its front, absorbs 3.6 by direct transitions. With only the radiative loss of a perfect absorber with that gap, a film's efficiency would be 6.4%.", "The remaining notes are on the crystal's structure and ground state.", "In its magnetic order, a distortion shifts atoms by up to 0.02 Å, which is averaged out in the structure that is given.", "Without a U, the gap in r²SCAN of a compound with moments on an open d shell can be several times too narrow."]}, "run_times": {"this_property": ["HSE06 single point with band energies (24 atoms, 18 k-points, bands at 7 k-points, spin-polarised): 86 s on 32 vCPUs (AMD EPYC).", "r²SCAN single point with independent-particle optics (24 atoms, 90 k-points, 324 bands, k·p interpolation between the k-points, spin-polarised): 7.3 min on 16 vCPUs (Intel Xeon).", "r²SCAN single point with independent-particle optics (24 atoms, 90 k-points, 1 k-point for the optics, 89 empty bands, spin-polarised): 2.7 min on 16 vCPUs (AMD EPYC).", "Together these used 3.4 vCPU-hours."]}}